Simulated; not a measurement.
{"formula": "SrScPO", "space_group": "Pmc2_1", "property": "Pockels effect", "method": {"name": "r²SCAN perturbation theory for χ⁽²⁾, the Raman tensors, the Born charges and the vibrations at Γ, in a clamped cell at 0 K and at low optical frequency", "program": "The DFT code, with our own scripts for combining those by Veithen, Gonze and Ghosez's formula", "known_error": "In our tests on ten bulk crystals with gaps over 1.5 eV in r²SCAN, a main entry was typically 16% from the measured one and 0.6 to 1.3 times it, but three or four times off against films of AlN and GaN, and other entries were rougher."}, "notes": ["r is in Voigt's notation, with x, y and z along a, b and c. Symmetry gives the entries that aren't listed, and all change sign in the inverted crystal.", "Each largest value is over all polarisations of the light and directions of the field. The field's sense, which isn't given, is the one that makes r positive, and its parts' signs follow that.", "A field E changes the refractive index n by −n³rE/2.", "The remaining notes are on the crystal's structure and ground state.", "The gap in r²SCAN is typically 20 to 30% too narrow, by our tests."], "structure": {"cell": {"a": 4.506, "b": 6.892, "c": 6.12}, "sites": [["Sr", "2a", 0, 0.2145, 0], ["Sc", "2b", 0.5, 0.3797, 0.4102], ["P", "2a", 0, 0.231, 0.5066], ["O", "2b", 0.5, 0.3726, 0.0792]], "relaxed_in": "r²SCAN", "starting_structure": "a calculated one from the Open Quantum Materials Database"}, "values": {"largest_r_pm_per_V": 6.77, "largest_n3r_pm_per_V": 79.6, "largest_n3r_over_the_permittivity_along_the_field_pm_per_V": 8.02, "of_the_largest_r": {"light_polarised": "along c", "field": "along c", "electrons_part_pm_per_V": 4.18, "ions_part_pm_per_V": 2.58, "clamped_permittivity_along_the_field": 9.93, "vibrations_that_give_most": [{"frequency_cm-1": 478, "part_pm_per_V": 0.72, "kinetic_energy": "79% on O and 20% on Sc"}, {"frequency_cm-1": 74, "part_pm_per_V": 0.58, "kinetic_energy": "52% on Sr, 24% on Sc and 17% on P"}, {"frequency_cm-1": 289, "part_pm_per_V": 0.5, "kinetic_energy": "58% on P and 34% on Sc"}]}, "r_pm_per_V": {"r33": 6.77, "r42": 1.32, "r23": 1.05, "r13": 0.54, "r51": -0.01}, "electrons_parts_pm_per_V": {"r33": 4.18, "r42": 0.81, "r23": 0.85, "r13": -0.01, "r51": -0.01}, "ions_parts_pm_per_V": {"r33": 2.58, "r42": 0.51, "r23": 0.2, "r13": 0.55, "r51": 0.0}, "refractive_indices_for_light_polarised": {"along a": 2.528, "along b": 2.215, "along c": 2.275}}, "ground_state": {"method": "r²SCAN", "program": "dft", "energy_above_hull_meV_per_atom": 105, "magnetic_order": "none"}, "notes_on_the_results": {"notes": ["The electrons' response keeps r²SCAN's own gap, which is about 1.9 eV on its k-mesh, though a mesh can miss the band edges. The cell is clamped, as above its acoustic resonances, so the part that a piezoelectric strain adds is left out.", "The product n³r is largest for about the same light and field as r.", "The ratio of n³r to the clamped permittivity along the field is largest for about the same light and field as r."]}, "run_times": {"this_property": ["r²SCAN DFPT Raman tensors and χ⁽²⁾ with their ground state (8 atoms, 80 k-points, 240-point k-mesh for the density and further k-points of its own for the field's response): 3.0 min on 16 vCPUs (Intel Xeon).", "r²SCAN DFPT Γ-point phonons, permittivity and Born charges with their ground state (8 atoms, 72 k-points, further k-points of its own for the field's response): 22 s on 16 vCPUs (AMD EPYC).", "Together these used 54 vCPU-minutes."]}}